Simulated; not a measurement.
{"conductor": "MoP (WC type)", "space_group": "P-6m2 (187)", "shape": "a free-standing (0001) film with both faces ending in Mo", "atoms_in_the_bare_cut's_repeat": "Mo6P5", "cover_on_the_upper_face": "F", "nominal_thickness_nm_at_r²SCAN's_lattice": 1.75, "series": ["The (0001) films of MoP (WC type) with both faces ending in Mo, with F on the upper face", "Covers on the 1.75 nm (0001) film of MoP (WC type) with both faces ending in Mo"], "about": "The ballistic conductance counts the channels that are open along the current, with the atoms at rest. It's the most that this perfect periodic structure could pass, with ideal contacts, and isn't a resistivity: a real line conducts far less once it's longer than a mean free path, and roughness can scatter its surface's states most.", "method": "Plane-wave PAW DFT in VASP, in r²SCAN, PBEsol, RPBE and PBEsol+SOC, at 450 eV, with the datasets F, P and Mo_pv, about 13 Å of vacuum and no dipole correction. The structure is r²SCAN's, and in PBEsol and RPBE it's scaled evenly to that method's own bulk volume, without being relaxed again. PBEsol+SOC adds spin–orbit coupling to PBEsol's converged potential, without further self-consistency. The self-consistent run, which gives the work function, has a Gaussian smearing of 0.06 eV, and k-points that span 60 Å or more. In its fixed potential we took the bands and their slopes at 126 k-points in r²SCAN. Our own script then continued each level linearly across its cell of that mesh, found the chemical potential at 300 K, and averaged the number of open channels over the electrons' energies. The bulk's values are calculated likewise, along the same direction. The nominal thickness is that of a layer that holds the conductor's atoms at the bulk's mean volume for an atom. The adsorption energy is over the bare film and half of a molecule of F2, at 0 K and with no zero-point energy, so a negative one binds. 1 fΩ m² is 10⁻¹⁵ Ω m², and one quantum is 77.5 µS.", "structure_found_by": "It's a flat cut through the crystal. It keeps r²SCAN's bulk lattice along its plane, in the shortest repeat. PBEsol relaxed all its atoms, both as cut and from a shaken start with no symmetry. The shaken one ended no lower, to within 5 meV, so r²SCAN then relaxed the other. Longer repeats and other packings weren't searched, so it needn't be the lowest form, and a real film might reconstruct or break up. One F atom in each 2 of those repeats was then set on the upper face at 6 places in turn, and the whole film was shaken and relaxed in PBEsol. Those ended up to 0.21 eV apart, and r²SCAN relaxed the lowest, in any symmetry that it nearly had and that cost it no energy. It did the same for the next that was over 0.02 eV higher, and this is the lower of the two. Other coverages, other orders and starts beneath the face weren't tried. The cover has one atom in every 2 repeats of the bare film, or 5.5 per nm². It's perfectly ordered, so it changes the bands but scatters nothing. Its atoms lie 3.2 Å apart, in rows that are 5.6 Å apart and run at 60° to [11-20] and 30° to [1-100]. r²SCAN's relaxation has 0.1 eV of smearing, and k-points that span 40 Å or more. With those it also tried a start with parallel moments and one with mixed signs. No moment of 0.1 μB stayed that lowers the cell by 3 meV, so the final runs start with no spin.", "tests": "Our sums gave free electrons' exact conductance within 1% in one, two and three dimensions, but they can miscount at a node or a small gap, usually upwards, unless the mesh there is very fine. Several metals' bulk conductances are within about 1% of those that a second code, our DFT code, gave by another method, and CoSi's and CuAl2's within 3%. A finer mesh moved most tested bulks' by at most about 1%. In seven films, of Cu, Ru, Mo, NiAl, MoP, CoSi and NbAs, a cutoff of 600 eV, 5 Å more vacuum, denser k-points or a finer mesh for the bands moved r²SCAN's conductance by at most 1.1%, its excess energy by 0.4% and its work function by 0.03 eV (0.7%). ", "lab_check": "The conductance hasn't been checked against measurements. The work functions missed our check, on 24 clean faces of ten elements, in films of 1.5 nm or more, against Derry, Kern and Worth's recommended values (as arXiv:1902.07811 quotes them). On average r²SCAN's were 0.28 eV (5.9%) off, PBEsol's 0.20 eV (4.2%) and RPBE's 0.41 eV (8.7%), mostly too low, where our mark was 5%. Their changes between faces were 38 to 43% off, against a mark of 35%, though about 89% had the right sign.", "results": {"r²SCAN": {"ballistic_conductance_along": {"[11-20]": {"in_quanta_of_2e2_over_h_per_nm_of_width": 12.1, "per_area_of_the_cross_section_per_fOhm_m2": 0.534, "the_bulk's_per_fOhm_m2": 0.6, "over_the_bulk's": 0.891, "over_the_bare_film's": 0.966, "quanta_with_the_chemical_potential_shifted_by_eV": {"-0.2": 12.3, "-0.1": 11.1, "+0.1": 12.0, "+0.2": 12.2}, "conductivity_over_the_bulk's_if_all_states_had_one_lifetime": 0.511}, "[1-100]": {"in_quanta_of_2e2_over_h_per_nm_of_width": 13.2, "per_area_of_the_cross_section_per_fOhm_m2": 0.586, "the_bulk's_per_fOhm_m2": 0.593, "over_the_bulk's": 0.987, "over_the_bare_film's": 1.04, "quanta_with_the_chemical_potential_shifted_by_eV": {"-0.2": 13.4, "-0.1": 12.8, "+0.1": 12.9, "+0.2": 12.7}, "conductivity_over_the_bulk's_if_all_states_had_one_lifetime": 0.599}}, "density_of_states_at_the_chemical_potential_per_eV_and_atom_of_the_conductor": 0.526, "the_bulk's_density_of_states": 0.369, "mean_of_the_two_faces'_work_functions_eV": 4.43, "adsorption_energy_eV_per_atom": -4.24}, "PBEsol": {"lengths_scaled_by": 0.993, "ballistic_conductance_along": {"[11-20]": {"in_quanta_of_2e2_over_h_per_nm_of_width": 12.7, "per_area_of_the_cross_section_per_fOhm_m2": 0.566, "the_bulk's_per_fOhm_m2": 0.628, "over_the_bulk's": 0.901, "over_the_bare_film's": 0.907, "quanta_with_the_chemical_potential_shifted_by_eV": {"-0.2": 13.7, "-0.1": 12.0, "+0.1": 12.8, "+0.2": 12.6}, "conductivity_over_the_bulk's_if_all_states_had_one_lifetime": 0.515}, "[1-100]": {"in_quanta_of_2e2_over_h_per_nm_of_width": 13.9, "per_area_of_the_cross_section_per_fOhm_m2": 0.618, "the_bulk's_per_fOhm_m2": 0.62, "over_the_bulk's": 0.997, "over_the_bare_film's": 0.977, "quanta_with_the_chemical_potential_shifted_by_eV": {"-0.2": 14.8, "-0.1": 13.6, "+0.1": 13.7, "+0.2": 13.0}, "conductivity_over_the_bulk's_if_all_states_had_one_lifetime": 0.594}}, "density_of_states_at_the_chemical_potential_per_eV_and_atom_of_the_conductor": 0.565, "the_bulk's_density_of_states": 0.384, "mean_of_the_two_faces'_work_functions_eV": 4.44, "adsorption_energy_eV_per_atom": -4.07}, "RPBE": {"lengths_scaled_by": 1.0061, "ballistic_conductance_along": {"[11-20]": {"in_quanta_of_2e2_over_h_per_nm_of_width": 12.5, "per_area_of_the_cross_section_per_fOhm_m2": 0.552, "the_bulk's_per_fOhm_m2": 0.604, "over_the_bulk's": 0.914, "over_the_bare_film's": 0.926, "quanta_with_the_chemical_potential_shifted_by_eV": {"-0.2": 13.5, "-0.1": 11.8, "+0.1": 12.6, "+0.2": 12.6}, "conductivity_over_the_bulk's_if_all_states_had_one_lifetime": 0.531}, "[1-100]": {"in_quanta_of_2e2_over_h_per_nm_of_width": 13.6, "per_area_of_the_cross_section_per_fOhm_m2": 0.6, "the_bulk's_per_fOhm_m2": 0.597, "over_the_bulk's": 1.01, "over_the_bare_film's": 0.992, "quanta_with_the_chemical_potential_shifted_by_eV": {"-0.2": 14.5, "-0.1": 13.4, "+0.1": 13.3, "+0.2": 13.0}, "conductivity_over_the_bulk's_if_all_states_had_one_lifetime": 0.61}}, "density_of_states_at_the_chemical_potential_per_eV_and_atom_of_the_conductor": 0.587, "the_bulk's_density_of_states": 0.408, "mean_of_the_two_faces'_work_functions_eV": 4.22, "adsorption_energy_eV_per_atom": -3.74}, "PBEsol+SOC": {"lengths_scaled_by": 0.993, "ballistic_conductance_along": {"[11-20]": {"in_quanta_of_2e2_over_h_per_nm_of_width": 12.6, "per_area_of_the_cross_section_per_fOhm_m2": 0.561, "the_bulk's_per_fOhm_m2": 0.627, "over_the_bulk's": 0.895, "over_the_bare_film's": 0.915, "quanta_with_the_chemical_potential_shifted_by_eV": {"-0.2": 13.5, "-0.1": 12.0, "+0.1": 12.7, "+0.2": 12.4}, "conductivity_over_the_bulk's_if_all_states_had_one_lifetime": 0.507}, "[1-100]": {"in_quanta_of_2e2_over_h_per_nm_of_width": 13.8, "per_area_of_the_cross_section_per_fOhm_m2": 0.614, "the_bulk's_per_fOhm_m2": 0.619, "over_the_bulk's": 0.991, "over_the_bare_film's": 0.989, "quanta_with_the_chemical_potential_shifted_by_eV": {"-0.2": 14.6, "-0.1": 13.6, "+0.1": 13.5, "+0.2": 12.9}, "conductivity_over_the_bulk's_if_all_states_had_one_lifetime": 0.587}}, "density_of_states_at_the_chemical_potential_per_eV_and_atom_of_the_conductor": 0.56, "the_bulk's_density_of_states": 0.385}}, "agreement_on_the_conductance_per_area": {"[11-20]": {"range_across_methods_as_percent_of_their_mean": 6, "it_is": "below the bulk's in every method"}, "[1-100]": {"range_across_methods_as_percent_of_their_mean": 5, "it_is": "within 3% of the bulk's in at least one method"}}, "inside_the_film": {"about": "In r²SCAN. The shares of the conductance along [11-20] weigh each state by its projections on the atoms' spheres, which favour d orbitals.", "layers": 11, "spacings_of_the_top_layers_in_the_bulk_and_here_A": [[1.59, 1.405], [1.59, 1.673], [1.59, 1.578]], "the_cover": {"atoms_per_nm2": 5.5, "height_over_the_conductor's_highest_atom_A": 1.47, "bonds_within_1.25_times_its_shortest_A": {"Mo": [2.27, 2.28, 2.28]}, "percent_of_the_conductance": 0.9}, "percent_of_the_conductance_by_layer_from_the_top": [["Mo2", 26.2], ["P2", 0.6], ["Mo2", 14.8], ["P2", 0.6], ["Mo2", 11.8], ["P2", 0.8], ["Mo2", 11.3], ["P2", 0.8], ["Mo2", 15.7], ["P2", 0.6], ["Mo2", 16.0]]}, "structure_in_r²SCAN": {"repeat_A": [[4.8539, 2.8024, 0.0], [-1.618, 2.8024, 0.0]], "currents'_directions": {"[11-20]": [1.0, 0.0, 0.0], "[1-100]": [0.0, -1.0, 0.0]}, "atoms_A": [["Mo", -0.003, 0.009, 7.559], ["P", 1.615, 0.944, 8.951], ["Mo", -0.003, 0.009, 10.636], ["P", 1.616, 0.944, 12.21], ["Mo", -0.002, 0.01, 13.824], ["P", 1.615, 0.944, 15.415], ["Mo", 0.002, 0.012, 17.008], ["P", 1.632, 0.953, 18.63], ["Mo", 0.022, 0.023, 20.176], ["P", 1.574, 0.92, 22.0], ["Mo", -0.196, -0.102, 23.253], ["Mo", 1.615, 2.812, 7.56], ["P", 3.234, 3.746, 8.951], ["Mo", 1.616, 2.812, 10.638], ["P", 3.235, 3.747, 12.21], ["Mo", 1.617, 2.813, 13.828], ["P", 3.237, 3.748, 15.417], ["Mo", 1.618, 2.813, 17.016], ["P", 3.227, 3.742, 18.613], ["Mo", 1.614, 2.811, 20.224], ["P", 3.274, 3.769, 21.746], ["Mo", 1.825, 2.933, 23.303], ["F", 3.2, 1.859, 24.771]]}, "run_times": ["r²SCAN relaxation of a bulk crystal, in VASP, 4 runs (1 to 2 atoms): 13 to 80 s each on 16 vCPUs (AMD EPYC).", "r²SCAN bands of a bulk crystal, in VASP (2 atoms): 307 s on 16 vCPUs (AMD EPYC).", "PBEsol relaxation of a bulk crystal, in VASP, 4 runs (1 to 2 atoms): 6 to 25 s each on 16 vCPUs (AMD EPYC).", "PBEsol bands of a bulk crystal, in VASP (2 atoms): 85 s on 16 vCPUs (Intel Xeon).", "RPBE relaxation of a bulk crystal, in VASP, 4 runs (1 to 2 atoms): 9 to 28 s each on 16 vCPUs (AMD EPYC).", "RPBE bands of a bulk crystal, in VASP (2 atoms): 112 s on 16 vCPUs (AMD EPYC).", "PBEsol bands with spin–orbit coupling of a bulk crystal, in VASP (2 atoms): 344 s on 16 vCPUs (AMD EPYC).", "PBEsol relaxation of a film, in VASP, 2 runs (11 atoms): 150 to 601 s each on 16 vCPUs (AMD EPYC).", "r²SCAN relaxation of a film, in VASP (11 atoms): 551 s on 16 vCPUs (AMD EPYC).", "r²SCAN single point of a film, in VASP, 3 runs (11 atoms): 535 to 872 s each on 16 vCPUs (AMD EPYC).", "r²SCAN bands of a film, in VASP (11 atoms): 570 s on 16 vCPUs (AMD EPYC).", "r²SCAN single point of a bulk crystal, in VASP, 2 runs (1 to 2 atoms): 17 to 59 s each on 16 vCPUs (AMD EPYC, Intel Xeon).", "PBEsol bands of a film, in VASP (11 atoms): 339 s on 16 vCPUs (AMD EPYC).", "PBEsol single point of a bulk crystal, in VASP, 2 runs (1 to 2 atoms): 12 to 16 s each on 16 vCPUs (AMD EPYC, Intel Xeon).", "RPBE bands of a film, in VASP (11 atoms): 304 s on 16 vCPUs (AMD EPYC).", "RPBE single point of a bulk crystal, in VASP, 2 runs (1 to 2 atoms): 9 to 16 s each on 16 vCPUs (AMD EPYC).", "PBEsol bands with spin–orbit coupling of a film, in VASP (11 atoms): 980 s on 16 vCPUs (Intel Xeon).", "PBEsol relaxation of a film, in VASP, 8 runs (23 atoms): 92 to 2,651 s each on 32 vCPUs (AMD EPYC, Intel Xeon).", "r²SCAN relaxation of a film, in VASP, 2 runs (23 atoms): 1,531 to 2,437 s each on 32 vCPUs (AMD EPYC).", "r²SCAN single point of a film, in VASP, 4 runs (23 atoms): 1,006 to 2,346 s each on 32 vCPUs (AMD EPYC, Intel Xeon).", "r²SCAN bands of a film, in VASP (23 atoms): 2,145 s on 32 vCPUs (AMD EPYC).", "r²SCAN relaxation of a molecule, in VASP, 2 runs (2 atoms): 22 to 31 s each on 16 vCPUs (AMD EPYC).", "r²SCAN single point of a molecule, in VASP (2 atoms): 42 s on 16 vCPUs (AMD EPYC).", "PBEsol bands of a film, in VASP (23 atoms): 1,368 s on 32 vCPUs (AMD EPYC).", "PBEsol single point of a film, in VASP (11 atoms): 296 s on 16 vCPUs (AMD EPYC).", "PBEsol relaxation of a molecule, in VASP, 2 runs (2 atoms): 6 to 47 s each on 16 vCPUs (AMD EPYC).", "PBEsol single point of a molecule, in VASP (2 atoms): 12 s on 16 vCPUs (AMD EPYC).", "RPBE bands of a film, in VASP (23 atoms): 1,537 s on 32 vCPUs (Intel Xeon).", "RPBE single point of a film, in VASP (11 atoms): 259 s on 16 vCPUs (Intel Xeon).", "RPBE relaxation of a molecule, in VASP, 2 runs (2 atoms): 8 to 17 s each on 16 vCPUs (AMD EPYC).", "RPBE single point of a molecule, in VASP (2 atoms): 12 s on 16 vCPUs (AMD EPYC).", "PBEsol bands with spin–orbit coupling of a film, in VASP (23 atoms): 3,775 s on 32 vCPUs (AMD EPYC)."]}